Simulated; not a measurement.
{"formula": "CuFeS2", "space_group": "I-42d", "property": "relaxed structure and ground state", "method": {"name": "revPBE", "program": "dft", "in_general": "The crystal is relaxed with density functional theory in a plane-wave PAW code, using revPBE, a GGA functional, with spin. DFT starts from a learned potential's guess (PET-MAD or PET-OMat) where that lies near the starting structure, and from the starting structure too where the guess goes far. A few collinear magnetic orders are tried wherever a moment survives, and the relaxation keeps the starting symmetry unless such an order lowers it. All this is at 0 K, for perfectly ordered crystals, without zero-point energy, spin–orbit coupling, a Hubbard U or long-range dispersion forces.", "caveats": ["The ground state's runs didn't search the filling of the open d or f shell, so a state of lower energy, perhaps with a gap, may have been missed."]}, "values": {"volume_Å3_per_atom": 18.53, "density_g_per_cm3": 4.11, "formation_energy_eV_per_atom": -0.339, "band_gap_eV": 0.07, "least_direct_gap_eV": 0.37, "magnetic_order": "antiferromagnetic", "net_spin_moment_μB_per_formula_unit": 0.0, "largest_atomic_spin_moment_μB": 3.06}, "structure": {"cell": {"a": 5.318, "c": 10.485}, "sites": [["Cu", "4a", 0, 0, 0], ["Fe", "4b", 0, 0, 0.5], ["S", "8d", 0.2598, 0.25, 0.125]], "relaxed_in": "revPBE", "starting_structure": "a measured one from the Crystallography Open Database", "before_relaxation": {"space_group": "I-42d", "cell": {"a": 5.289, "c": 10.422}, "sites": [["Cu", "4a", 0, 0, 0], ["Fe", "4b", 0, 0, 0.5], ["S", "8d", 0.2574, 0.25, 0.125]]}}, "measured": ["Measured at an unlisted temperature: a = 5.289 Å and c = 10.422 Å (Elliot, Acta Crystallographica B, 2010; COD 2104742). The relaxed volume is 1.7% larger. In the measured cell, the relaxed fractional coordinates put every atom within 0.02 Å of its measured place."], "notes_on_the_results": {"notes": ["Relaxed CuFeS₂: space group I-42d, 8 atoms in the primitive cell, 18.53 Å³ per atom, 4.11 g/cm³", "Neighbours: Cu has 4 S at 2.32 Å [CuS₄ tetrahedron]. Fe has 4 S at 2.26 Å [FeS₄ tetrahedron]. S has 2 Fe at 2.26 Å and 2 Cu at 2.32 Å. The shortest Cu–Cu distance is 3.73 Å, Cu–Fe 3.73 Å and Fe–Fe 3.73 Å.", "Formation energy: −0.339 eV per atom, from fcc Cu (space group Fm-3m), ferromagnetic bcc Fe (space group Im-3m) and orthorhombic S₈ (space group Fddd).", "Magnetism: antiferromagnetic, with no net moment. Spins are opposed in all of the Fe–Fe pairs at 3.73 Å and in none at 5.32 Å. The spins form alternating (001) layers, 2.6 Å apart. The moments within atomic spheres, whose radii are about 0.4 of each atom's shortest bond and so grow with it, are Fe ±3.06 μB.", "This is the lowest state found from 11 collinear starts. On the structure relaxed from parallel spins, rougher runs with fewer k-points give the states these energies in meV per Fe, by the share of Fe–Fe pairs that are opposed: this order (all at 3.75 Å and none at 5.33 Å), −369; 3/4 at 3.75 Å and half at 5.33 Å, −299; half at 3.75 Å and none at 5.33 Å, −190; half at 3.75 Å and all at 5.33 Å, −188; parallel, 0. With each relaxed and with the full k-points, this state lies 389 meV per Fe below parallel spins. The list leaves out further states, from −97 up.", "Band gap (revPBE): 0.07 eV, indirect, from the zone-boundary point k = (0.5, 0.5, 0) to the zone-boundary point k = (0, 0, 1). The least direct gap is 0.37 eV, at the zone-boundary point k = (0, 0, 1). Here k is in the reciprocal axes of the conventional cell."]}, "run_times": {"this_calculation": ["revPBE single point, 14 runs: from 6 s (8 atoms, 75 k-points, spin-polarised) to 31 s (8 atoms, 75 k-points, spin-polarised, light settings) on 4 vCPUs, summing to 3.4 min.", "revPBE single point, 3 runs (16 atoms, 128 k-points, spin-polarised, light settings): 23 to 32 s each on 16 vCPUs (AMD EPYC), summing to 80 s.", "revPBE relaxation, 2 runs (8 atoms, spin-polarised): 46 s (147 k-points, 5 steps) and 82 s (245 k-points, 9 steps) on 4 vCPUs (AMD EPYC).", "revPBE relaxation, 3 runs (spin-polarised): from 13 s (8 atoms, 245 k-points, 2 steps) to 96 s (16 atoms, 128 k-points, 6 steps) on 16 vCPUs (AMD EPYC), summing to 2.7 min.", "revPBE single point with band energies (8 atoms, 245 k-points, bands at 127 k-points, spin-polarised): 12 s on 16 vCPUs (AMD EPYC).", "revPBE single point with band energies, 2 runs (8 atoms, 245 k-points, spin-polarised): 24 s (bands at 8 k-points) and 44 s (bands at 15 k-points) on 4 vCPUs.", "Together these used 94 vCPU-minutes."]}}